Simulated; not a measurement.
{"formula": "CsHg2Br", "space_group": "P2_1/m", "property": "refractive index and optical absorption", "method": {"name": "r²SCAN+rVV10 by independent particles, moved to HSE06's gap, without excitons, local fields, phonons or spin–orbit coupling", "program": "dft", "known_error": "In our tests on 54 crystals with direct gaps over 1.2 eV, it missed the refractive index measured below the gap by 3% on average, while Abbe numbers were about a quarter too high, and absorption near the edge was often only half the measured."}, "notes": ["If p, d or f levels of Hg form a band edge, spin–orbit coupling mixes them, which can shrink the spread between polarisations.", "The onsets share the error of HSE06's gap. In our tests on 150 semiconductors to which it gave 1 to 4 eV, HSE06 missed the measured gap by 0.3 eV on average, and was up to about 1 eV too narrow in ionic ones.", "Coordinates of k are in the reciprocal axes of the conventional cell.", "The remaining notes are on the crystal's structure and ground state.", "The gap in r²SCAN+rVV10 is typically 20 to 30% too narrow, by our tests.", "With spin–orbit coupling a gap in r²SCAN+rVV10 is usually too narrow, so it needn't be nearer the real one than the gap without."], "caution": "Some of these results are doubtful; see the notes after them.", "structure": {"cell": {"a": 6.976, "b": 5.111, "c": 8.428, "beta": 97.67}, "sites": [["Cs", "2e", 0.2308, 0.25, 0.3558], ["Hg", "2e", 0.1195, 0.25, 0.9013], ["Hg", "2e", 0.6161, 0.25, 0.9526], ["Br", "2e", 0.731, 0.25, 0.3581]], "relaxed_in": "r²SCAN+rVV10", "starting_structure": "a calculated one from the Alexandria database"}, "values": {"refractive_index_at_long_wavelengths": 2.49, "electronic_permittivity": 6.22, "refractive_index_at_589_nm": 3.42, "refractive_index_at_589_nm_by_polarisation": {"perpendicular to the ab plane": 2.33, "along b": 3.52, "along a": 4.15}, "birefringence_at_long_wavelengths": 0.51, "birefringence_at_589_nm": 1.811, "abbe_number": null, "onset_of_direct_absorption_at_1_per_μm_eV": 2.17, "onset_above_band_gap_eV": 0.76, "onset_of_direct_absorption_at_10_per_μm_eV": 2.19, "direct_absorption_at_589_nm_per_μm": 0, "efficiency_of_an_ideal_solar_cell_0.5_μm_thick_by_direct_absorption_percent": 11.1}, "ground_state": {"method": "r²SCAN+rVV10", "program": "dft", "energy_above_hull_meV_per_atom": 153, "magnetic_order": "none"}, "notes_on_the_results": {"notes": ["Every transition is moved up by 0.13 eV, which makes the least direct gap 2.17 eV, as in HSE06. The band gap in HSE06 is 1.40 eV, and without phonons nothing is absorbed between the two.", "The transition across r²SCAN+rVV10's least direct gap, at a point near k = (0, 0.44, 0.5), is allowed: its Kane energy 2|p|²/m is 1.52 eV, as a mean over polarisations. Another strong transition lies only 0.12 eV higher, and isn't counted.", "Some polarisation reaches 1 per μm at 2.17 eV, and at 2.80 eV all of them do, a spread of 0.64 eV. The first polarisation lies along b and the last perpendicular to the ab plane, 90° apart.", "Up to 9 eV, the mean ε₂, smoothed by 0.1 eV, has peaks of 6.9 at 2.4 eV, 7.9 at 3.1 eV and 6.0 at 4.2 eV.", "The mean index doesn't rise from 656 nm to 486, where it is 2.98 and 2.78, so it has no Abbe number.", "Sunlight (AM1.5G) offers 32.7 mA/cm² above the band gap of 1.40 eV, of which a film 500 nm thick on a mirror, with no reflection at its front, absorbs 11.2 by direct transitions. With only the radiative loss of a perfect absorber with that gap, a film's efficiency would be 11.1%. With so indirect a gap a real film also absorbs with a phonon's help, as silicon does, and could be far more efficient.", "Spin–orbit coupling, which is left out, narrows the least direct gap by 0.13 eV, and may move the onsets by as much. The absorption at 589 nm could then be much stronger."]}, "run_times": {"this_property": ["HSE06 single point with band energies (8 atoms, 64 k-points, bands at 2 k-points): 31 s on 16 vCPUs (Intel Xeon).", "r²SCAN+rVV10 single point with independent-particle optics (8 atoms, 60 k-points, 30-point k-mesh for the optics, 107 bands, k·p interpolation between the k-points): 75 s on 4 vCPUs (Intel Xeon).", "r²SCAN+rVV10 single point with independent-particle optics (8 atoms, 60 k-points, 1 k-point for the optics, 18 empty bands): 34 s on 4 vCPUs (Intel Xeon).", "Together these used 16 vCPU-minutes."]}}